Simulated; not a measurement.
{"formula": "Sr4IrO6", "space_group": "R-3c", "property": "magnetic ground state among collinear orders", "method": {"name": "r²SCAN", "program": "The DFT code, and the DFT code for spin–orbit coupling, in r²SCAN's locally collinear form", "known_error": "On insulators without a U in our tests, it told rightly whether a magnet has a net moment or is an antiferromagnet in 124 of 135, missed measured ordered moments by 0.4 μB on average, and gave an order to 9 of 22 that really have none."}, "notes": ["The moments are spins alone, and a site's is that within a sphere whose radius is about 0.4 of its atom's shortest bond. That holds only a third to three quarters of a 4d or 5d ion's spin.", "The values with spin–orbit coupling rest on a further run, with no atom moved and the spins started along c. All the others leave it out.", "The ground state's two gaps alone don't show whether spin–orbit coupling has inverted the bands.", "The magnetic orders were compared without spin–orbit coupling, which is strong on Ir, and can change which is lowest."], "caution": "Some of these results are doubtful; see the notes after them.", "values": {"magnetic_order": "ferromagnetic", "kind_of_order_is_decided_in_this_method": false, "net_moment_μB_per_formula_unit": 1.0, "magnetisation_T": 0.072, "site_moments_μB": {"Ir": 0.47, "O": [0.08, 0.06, 0.02]}, "with_spin_orbit": {"sizes_of_spin_moments_μB": {"Ir": 0.12}, "net_spin_moment_μB_per_formula_unit": 0.24}, "without_it_on_the_same_k_points": {"sizes_of_spin_moments_μB": {"Ir": 0.47}, "net_spin_moment_μB_per_formula_unit": 1.0}, "list_of_orders": [{"order": "parallel spins", "energy_meV_per_magnetic_atom": 0}, {"order": "spins opposed in all of the Ir–Ir pairs at 5.93 Å and none at 5.95 Å", "energy_meV_per_magnetic_atom": 0.3}, {"order": "spins opposed in none of the Ir–Ir pairs at 5.93 Å and half at 5.95 Å", "energy_meV_per_magnetic_atom": 2.3}, {"order": "spins opposed in all of the Ir–Ir pairs at 5.93 Å and half at 5.95 Å", "energy_meV_per_magnetic_atom": 3.1}]}, "structure": {"cell": {"a": 9.759, "c": 11.85}, "sites": [["Sr", "6a", 0, 0, 0.25], ["Sr", "18e", 0.3659, 0, 0.25], ["Ir", "6b", 0, 0, 0], ["O", "36f", 0.0269, 0.1846, 0.4008]], "relaxed_in": "r²SCAN", "starting_structure": "a measured one from the Crystallography Open Database"}, "ground_state": {"method": "r²SCAN", "program": "The DFT code, and the DFT code for spin–orbit coupling, in r²SCAN's locally collinear form", "energy_above_hull_meV_per_atom": 0}, "notes_on_the_results": {"notes": ["By their coarse meshes of k-points, the list's energies can be several meV off.", "The runs in the list of orders may have filled the orbitals otherwise than the ground state, in which case their energies don't measure only the coupling of its spins.", "The magnetic order is undecided, since the lowest states are too close to rank with confidence. One of them has opposed spins and no net moment, and the values are for another.", "This is the lowest state found from 16 collinear starts. The list's distances and energies, per Ir, are from rougher runs with fewer k-points, on one structure close to the final one. With the two compared states relaxed and with the full k-points, the best other state lies 0.3 meV per Ir higher. The list leaves out further states, from +5.0 up.", "Parallel spins gain 33 meV per Ir on leaving the crystal's symmetry, under which the electrons share a degenerate level's orbitals equally. That comes from filling some of those orbitals rather than others, together with the distortion, and mostly from the filling if the atoms hardly move.", "A distortion to a lower symmetry strains the crystal by up to 0.9% and shifts atoms by up to 0.04 Å, which is averaged out in the structure that is given. Before that averaging, Ir has 6 O (2 at 2.03, 2 at 2.05 and 2 at 2.09 Å).", "Without a U, the gap in r²SCAN of a compound with moments on an open d shell can be several times too narrow.", "The two runs' gaps are 0.38 eV with the coupling and 0.17 eV without it. The gap with the coupling is given as it stands, so its difference from the ground state's own gap includes the change of PAW data. With the coupling, single spins ended up to 76° from their starting order and axis, so its changes include that.", "With spin–orbit coupling, Ir's spin density can point many ways within each atom, and r²SCAN has no unique form for that. The run with it takes the locally collinear form, which follows the spin's direction at each point. The gap and Ir's spin can depend strongly on that choice, and on the code. The projected form, which is the DFT code's default and takes only the spin along one axis, tends to give narrower gaps, and the multicollinear form wider ones. None is known to be the most accurate.", "The integral of the spin density's size, whatever its direction, is 1.03 μB per formula unit with the coupling and 1.09 without it."]}}